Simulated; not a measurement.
{"formula": "CsF", "space_group": "Fm-3m", "property": "the elastic constants, and the bulk, shear and Young's moduli", "method": {"name": "small strains, starting from the crystal as relaxed in MS2", "program": "VASP 6.6.1", "run_in": "MS2", "as_run": ["VASP strained the relaxed crystal, in MS2."], "in_general": "The cell is strained slightly along each independent direction, its atoms are relaxed, and the elastic constants are read from the stresses, in the ground state's own method and magnetic order. The moduli are Hill's means for a dense polycrystal at 0 K. They say how a perfect crystal gives at first, and nothing of when it yields or breaks. Our DFT code, VASP or ABINIT gives the forces and stresses, and our own scripts fit the constants to them. Outside our DFT code they also relax the atoms, and they correct VASP's stress for its cutoff."}, "notes": ["VASP strained the relaxed crystal, in MS2."], "structure": {"cell": {"a": 6.02}, "sites": [["Cs", "4a", 0, 0, 0], ["F", "4b", 0.5, 0.5, 0.5]], "relaxed_in": "MS2", "starting_structure": "a measured one from the Crystallography Open Database"}, "values": {"bulk_modulus_in_GPa": 24, "shear_modulus_in_GPa": 11, "Young's_modulus_in_GPa": 28}, "notes_on_the_results": {"notes": ["Elastic constants in GPa (atoms relaxed under strains of about 1%): C₁₁ = 46.5, C₁₂ = 13.3, C₄₄ = 7.7.", "A polycrystal, by Hill's mean: bulk modulus 24.4 GPa, shear modulus 10.5 GPa, Young's modulus 27.6 GPa, Poisson's ratio 0.31."]}, "run_times": {"this_calculation": ["The learned potential PET-OMat, finite-difference Hessian to precondition DFT's relaxation, 2 runs (2 atoms): 1 s each on 4 vCPUs (AMD EPYC).", "VASP, MS2 relaxation in a fixed cell for the elastic constants, 2 runs (2 atoms, 7×7×7 k-mesh, 1 step): 30 to 31 s each on 4 vCPUs (AMD EPYC).", "Together these used 4.2 vCPU-minutes."]}}